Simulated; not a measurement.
{"formula": "MgNiPd2", "space_group": "P4/mmm", "property": "orbital make-up of the electronic states", "method": {"name": "r²SCAN, with Löwdin's projections of the states", "program": "our DFT code", "known_error": "In our tests on 61 crystals, our DFT code and VASP agreed within 0.05 eV on a centre and 1 point on a share nine times in ten, but another choice of orbitals often changes a share by 10 to 60% of itself, and typically moves a centre by 0.1 eV, or by 0.3 for an early metal's d and 0.7 for a metal's p."}, "notes": ["Our DFT code projects the states on free atoms' orbitals, made orthogonal by Löwdin's method, and our own script averages over energy, so counts and shares are approximate.", "A shell's centre is the mean energy of the middle 80% of its filled states, over all its element's atoms, and its marks are the means around their 10% and 90% points. Its count includes its share of the bonds, so a formally empty shell has one too.", "Energies are from the Fermi level, and states are counted down to −12 eV. A shell may have gaps between its marks, so its centre is a mean and needn't be a level. Weight in a distant band can pull a mark far out, and the centre too.", "Densities of states are of both spins, and are converged to about 5%, except beside narrow peaks and in dips. Those at the Fermi level are averaged over about 0.1 eV, so beside a steep edge they take in its tail.", "The rest of the states lies in shells that aren't named, such as most elements' outer s, or in no orbital, as between the atoms. Most metals' empty p shells aren't projected on, so their neighbours' counts and shares take in part of that weight.", "The remaining notes are on the crystal's structure and ground state.", "r²SCAN can give a metal moments that are too large, or that the real one lacks, and can choose the wrong order."], "structure": {"cell": {"a": 4.286, "c": 3.053}, "sites": [["Mg", "1a", 0, 0, 0], ["Ni", "1c", 0.5, 0.5, 0], ["Pd", "2e", 0, 0.5, 0.5]], "relaxed_in": "r²SCAN", "starting_structure": "a calculated one from the Alexandria database"}, "values": {"filled_shells": {"Ni 3d": {"electrons_per_atom": 8.8, "centre_eV": -1.63, "lower_mark_eV": -3.8, "upper_mark_eV": -0.5}, "Pd 4d": {"electrons_per_atom": 9.5, "centre_eV": -3.24, "lower_mark_eV": -4.7, "upper_mark_eV": -1.5}}, "states_at_the_fermi_level_per_eV_per_atom": 0.42, "mean_states_per_eV_per_atom_in_ranges_from_the_fermi_level": {"−1.5 to 0 eV": 1.33, "−0.3 to 0 eV": 0.45, "0 to 0.3 eV": 0.68, "0 to 1.5 eV": 0.42}, "shares_at_the_fermi_level_percent": {"Ni 3d": 59, "Pd 4d": 19, "the rest": 22}, "states_at_the_fermi_level_per_eV_per_atom_of_its_element": {"Ni 3d": 1.0, "Pd 4d": 0.16}}, "ground_state": {"method": "r²SCAN", "program": "our DFT code", "energy_above_hull_meV_per_atom": 94, "magnetic_order": "antiferromagnetic"}, "notes_on_the_results": {"notes": ["Within 1.5 eV of the Fermi level the density of states, per eV and atom and averaged over about 0.1 eV, is highest (2.36) at −1.20 eV. It stays above half of that from −1.58 to −0.53 eV, which reaches beyond those 1.5 eV. Within 1.5 eV of the Fermi level it is lowest (0.27) at the upper end of that range."]}, "run_times": {"this_property": ["Our DFT code, r²SCAN single point with density of states (8 atoms, 432 k-points, 2,541-point k-mesh for the density of states, spin-polarised): 41 s on 16 vCPUs (Intel Xeon)."]}}